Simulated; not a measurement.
{"formula": "CsTaB2O6", "space_group": "Pmn2_1", "property": "large polarons", "method": {"name": "r²SCAN, by Fröhlich's model and Feynman's solution of it, from the band masses, the Born charges and the vibrations at Γ", "program": "dft", "known_error": "In our tests on six simple semiconductors and halides, the electrons' coupling lay within 20% of the value that follows from measurements in five (listed by Devreese, arXiv:cond-mat/0004497) and was half of it in CuCl (whose measured phonon we took from memory), and holes, edges of d or f bands and compounds of Pb, Bi or Po weren't tested."}, "notes": ["Spin–orbit coupling is left out. Where an edge is made of the levels of Ta, other than s levels, it can change that carrier's mass severalfold, and the other values change with the mass.", "Masses are in electron masses, at the polar phonons' energy from each band edge, and α is the Fröhlich coupling. The model leaves out short-range forces, which can trap a carrier whatever its α.", "Here k is in the reciprocal vectors of the cell that is given.", "The remaining notes are on the crystal's structure and ground state.", "In a wide-gap oxide of Ti, V, Nb, Ta, Mo or W, the gap in r²SCAN is typically 0 to 15% below the measured edge of absorption, by our tests."], "caution": "Some of these results are doubtful; see the notes after them.", "values": {"electron_frohlich_coupling": 3.25, "electron_polaron_binding_meV": 221, "electron_polaron_mass_m_e": 1.6, "hole_frohlich_coupling": null, "hole_polaron_binding_meV": null, "hole_polaron_mass_m_e": null, "mean_longitudinal_polar_phonon_meV": 65}, "structure": {"cell": {"a": 7.606, "b": 3.91, "c": 9.834}, "sites": [["Cs", "2a", 0, -0.0164, 0], ["Ta", "2a", 0, 0.5592, 0.3852], ["B", "4b", 0.1626, 0.4938, 0.6741], ["O", "2a", 0, 0.0382, 0.3827], ["O", "2a", 0, 0.4806, 0.7402], ["O", "4b", 0.1756, 0.5334, 0.5378], ["O", "4b", 0.1914, 0.5368, 0.2517]], "relaxed_in": "r²SCAN", "starting_structure": "a measured one from the Crystallography Open Database"}, "ground_state": {"method": "r²SCAN", "program": "dft", "energy_above_hull_meV_per_atom": 0, "magnetic_order": "none"}, "notes_on_the_results": {"notes": ["ε∞ is 3.21 and ε₀ is 14.1, and 1/ε∞ − 1/ε₀, as a mean over directions, is 0.237. The longitudinal polar modes that screen most lie between 25 and 179 meV. One mean stands for them only roughly.", "Electrons, at Γ: the conductivity mass is 0.75, and α uses ⟨√m⟩² = 0.78. Summed over the polar modes, α is 3.25, and with a mean phonon of 65 meV the length √(ħ/2mω) is 8.7 Å. The polaron is bound by 221 meV, and its mass is 1.6.", "Holes, at the zone-boundary point k = (0, 0.5, 0): the conductivity mass is 2.1, and α uses ⟨√m⟩² = 4.0. Summed over the polar modes, α is 7.43, and with a mean phonon of 65 meV the length √(ħ/2mω) is 3.8 Å. The polaron is bound by 570 meV, and its mass is 89. With the band's anisotropy, the coupling is taken to add to the polaron's mass as α = 8.42 would in a round band. By direction and band, the masses run from about 1.4 to 16 or more, so one mass stands for them only roughly. The polaron's binding and mass are unsure, since so strongly coupled a carrier may well trap itself and hop, which a large polaron's model doesn't describe. None of these numbers for the holes counts as a value, since in r²SCAN another valley at the zone-boundary point k = (0.5, 0.5, 0.5), or a flat stretch of the band, lies within 0.05 eV of their edge, and the model leaves that out.", "The lowest vibration at Γ, at 14 cm⁻¹, is too near zero to tell whether the crystal would distort."]}, "run_times": {"this_property": ["r²SCAN DFPT Γ-point phonons, permittivity and Born charges with their ground state (20 atoms, 36 k-points, further k-points of its own for the field's response): 64 s on 16 vCPUs (AMD EPYC).", "r²SCAN single point with band energies, 2 runs (20 atoms, 36 k-points, bands at 56 k-points): 11 to 14 s each on 16 vCPUs.", "r²SCAN single point with band energies, 3 runs (20 atoms, 36 k-points, bands at 4 k-points): 14 to 16 s each on 4 vCPUs (AMD EPYC), summing to 44 s.", "Together these used 27 vCPU-minutes."]}}